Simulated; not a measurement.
{"fragment": "SiH2Cl2", "formula": "SiH2Cl2", "covered_by": "SiCl*, 6 in the cell, or 5.4 a nm²", "face": "CoSi₂(111)", "about": "Part of a network of reactions for the thermal atomic layer deposition of CoSi2 on itself. The slab was cut from the crystal at rev-vdW-DF2's lattice (a = 5.349 Å), and is 10.7 Å thick, with its lowest 50% of atoms held and Si outermost. In rev-vdW-DF2 it had the lowest surface energy of 18 endings of 9 low-index faces that aren't polar, each in its smallest cell, at chemical potentials midway between those of the film's equilibria with its two neighbouring solids. In rev-vdW-DF2's tests of this slab with Cl, CO and an adatom, a finer k-mesh than the energies' moved an energy of adsorption by up to 0.02 eV (1.6%), a wider cell (where the site was the same) by 0.01 eV (1.2%), and more held layers by 0.09 eV (7.5%), where the percentages are of those energies' mean size.", "method": "Plane-wave PAW DFT in our DFT code. rev-vdW-DF2 made the structures and vibrations, from starts that learned potentials proposed, and r²SCAN+rVV10, optB88-vdW and RPBE are single points on those structures. optB88-vdW is close kin to rev-vdW-DF2, so their agreement shows little. RPBE has no dispersion, so it binds large fragments too weakly, to the slab and to each other. A star marks what is adsorbed. Energies are electronic, with no zero-point energy unless they say so. PET-MAD ran with D3 dispersion. The slab is Co36Si72, with its lowest 54 atoms held, in a cell of 1.12 nm² by 30 Å, with a dipole correction. Its k-mesh is 2×2 shifted for structures and 3×3 shifted for energies, which are extrapolated from a Gaussian smearing of 0.2 eV. Each energy had a search for lower electronic states. rev-vdW-DF2's also tested for a magnet, and the other methods have spin only where it found one. In a bond or a structure the slab's atoms are marked (s) and the layer's (l), and z is from the slab's highest atom under the layer alone. Atoms count as bonded within 1.22 times the sum of their covalent radii plus 0.1 Å, and hollows of different stacking aren't told apart. Wavenumbers are with the slab held still, so by the reduced mass the stretch of a bond to one of its atoms is too low, by up to about half where that atom is much the lighter. The layer is held still too, so the stretch of a heavy atom's bond to one of its light atoms can be several times too low. The layer's copies are spectators, and whatever the equation names is added to them. Every structure has that same count, which stay whole on the slab but are arranged anew, and its energy is taken against the layer alone, as its own search arranged it, which needn't be the lowest way. What is added can squeeze the spectators into the rest of a small cell, which can cost more than on a wide face at this coverage. Only a metal atom that is added, bare or in a complex, may bond to spectators, and not if one of its ligands is their like. Any other bond to one counts as another species, and so as another step. Whether such a layer would form, or last at a process's temperature, isn't tested here.", "the_layer_alone_in_rev-vdW-DF2": {"copies_by_their_bonds": {"Si to 1 Co and 2 Si": 6}, "contacts_of_bonding_length_between_copies": {"Si–Si": 6}}, "known_errors": ["Against 9 binding energies of H, O and small molecules on Ru, Rh and Ir, derived from measurements, the mean absolute error was 0.33 eV (29% of the mean size) in rev-vdW-DF2, 0.49 (43%) in r²SCAN+rVV10, 0.33 (29%) in optB88-vdW and 0.29 (25%) in RPBE. In rev-vdW-DF2, all of them were too strong. RPBE's error is mostly that of NH₃ and two alkanes, which it binds too weakly or not at all. In rev-vdW-DF2, 7 differences between them of over 0.2 eV (0.61 on average) were 25% off, and 100% had the right sign. So rev-vdW-DF2 missed our pass mark (0.2 eV and 25%, with differences under 50% off and 85% right in sign). Trends between faces are barely tested. No measured case had a halogen, a precursor or a large ligand, or was on Mo or a compound.", "That check is of clean faces. Among spectators only two values were checked, water's binding among O on Ru and CO's barrier to burning among O on Rh (with 0.44 of a layer, against the measured 0.5), and the mean absolute error was 0.18 eV (20% of the mean size) in rev-vdW-DF2, 0.33 (37%) in r²SCAN+rVV10, 0.18 (21%) in optB88-vdW and 0.27 (30%) in RPBE. These are too few for a pass.", "A lower arrangement may exist. A fragment that is no step's reactant has seldom had such a start.", "Of 161 random states and tops on covered faces, a search twice as long from another seed found one lower by over 0.1 eV for 29 (18%), by 1.12 eV at most, and only a higher one for 25. It found one for 1 of the 2 that had none.", "In 14 random cases with no spin in the narrower cells, VASP's r²SCAN+rVV10 gave the saddles' heights over their two ends within 0.008 eV of this program's on average (1.0% of their mean size), and 0.04 eV at worst."], "search": "The learned potential PET-MAD relaxed 56 starts, and then 32 changes to the lowest. The starts brought the free molecule down onto the layer or into a hole in it, or took its poses from the clean face, so a lower form may lie behind a barrier. Some were set aside, as a spectator broke up (2 starts). Another learned potential relaxed the lowest again. DFT relaxed 3 of the proposed structures.", "reaction": "SiH2Cl2(g) → SiH2Cl2*", "its_energy_eV": {"covered": {"rev-vdW-DF2": -0.51, "r²SCAN+rVV10": -0.51, "optB88-vdW": -0.66, "RPBE": 0.32, "range": "0.98 eV, 196% of their mean size (0.15 eV without RPBE)", "signs": "differ, but only by RPBE's"}, "clean": {"rev-vdW-DF2": -0.35, "r²SCAN+rVV10": -0.36, "optB88-vdW": -0.44, "RPBE": 0.18}}, "rise_from_the_clean_face_eV": {"rev-vdW-DF2": -0.15, "r²SCAN+rVV10": -0.14, "optB88-vdW": -0.22, "RPBE": 0.14, "range": "0.36 eV, 222% of their mean size (0.08 eV without RPBE)", "signs": "differ, but only by RPBE's"}, "in_rev-vdW-DF2": {"bonded": "it lies clear of the slab", "bonded_on_the_clean_face": "no bond to the slab", "bonds_to_the_slab_Å": "none, and the nearest contact is 3.00 Å", "own_bonds_Å": {"Cl1–Si2": 2.06, "Si2–H3": 1.48, "Si2–H4": 1.48, "Si2–Cl5": 2.06}, "bader_charge_e": -0.04, "bader_charges_e": {"Cl1": -0.75, "Si2": 2.73, "H3": -0.65, "H4": -0.63, "Cl5": -0.75}, "work_function_eV": {"the_layer_alone": 4.97, "with_it": 5.01}, "wavenumbers_cm-1": "22 25 30 41 54 57 179 492 548 559 678 823 906 2174 2202", "to_the_nearest_spectators_Å": ["Cl1–Cl(l) 3.64", "Cl1–Cl(l) 3.79", "Cl5–Cl(l) 3.79"], "structure_Å": "Cl1 0.00 0.00 3.89; Si2 -0.16 -2.04 3.64; H3 -0.63 -2.30 2.25; H4 -1.08 -2.57 4.67; Cl5 1.68 -2.94 3.88; Cl(l) 3.60 0.11 3.38; Cl(l) -3.74 0.05 3.33; Cl(l) -0.12 -6.23 3.33"}, "run_times": ["a search for a fragment's layers with the learned potential PET-MAD (144 atoms): 2,757 s on 16 vCPUs (AMD EPYC).", "anneals by molecular dynamics, and relaxations with a learned potential, and not DFT (120 atoms): 123 s on one shared H100.", "relaxations with a learned potential, and not DFT, 2 runs (120 to 125 atoms): 1 to 2 s each on one shared H100.", "rev-vdW-DF2 relaxation of a slab in our DFT code, 6 runs (120 to 125 atoms): 65 to 671 s each on 16 vCPUs (AMD EPYC, Intel Xeon).", "rev-vdW-DF2 single point on a slab in our DFT code, with a search for lower electronic states, 4 runs (120 to 125 atoms): 93 to 629 s each on 16 vCPUs (AMD EPYC, Intel Xeon).", "a search for a fragment's poses with the learned potential PET-MAD (113 atoms): 356 s on 16 vCPUs (AMD EPYC).", "a search for a fragment's poses among spectators with the learned potential PET-MAD (125 atoms): 771 s on 16 vCPUs (AMD EPYC).", "r²SCAN+rVV10 single point on a slab in our DFT code, with a search for lower electronic states, 2 runs (120 to 125 atoms): 187 to 619 s each on 16 vCPUs (AMD EPYC, Intel Xeon).", "optB88-vdW single point on a slab in our DFT code, with a search for lower electronic states, 2 runs (120 to 125 atoms): 47 to 141 s each on 16 vCPUs (AMD EPYC, Intel Xeon).", "RPBE single point on a slab in our DFT code, with a search for lower electronic states, 2 runs (120 to 125 atoms): 97 to 191 s each on 16 vCPUs (Intel Xeon).", "rev-vdW-DF2 force constants of an adsorbate by finite differences in our DFT code (125 atoms): 1,398 s on 16 vCPUs (Intel Xeon)."]}